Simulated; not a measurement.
{"formula": "Sc4AuCSb", "space_group": "Cmcm", "property": "plasma frequency and Fermi velocity", "method": {"name": "r²SCAN", "program": "The DFT code and BoltzTraP2 26.3.1", "known_error": "In our tests on 28 metals, its plasma frequencies missed the measured ones by 13% in the median and were mostly too high, most of all in the magnets Fe and FeSn, at 1.7 and 2.6 times the measured."}, "notes": ["BoltzTraP2 interpolated the bands from 347 irreducible k-points. The sums over the Fermi surface are at 300 K, without spin–orbit coupling. The plasma frequency is Drude's, unscreened. All electrons are taken to have one mean free path λ, which isn't calculated. Correlations that make electrons heavier are left out."], "values": {"plasma_frequency_eV": 1.54, "rms_fermi_velocity_1e5_m_per_s": 1.99, "resistivity_times_mean_free_path_1e-16_ohm_m2": 46.0, "lowest_plasma_frequency_eV": 1.5, "highest_plasma_frequency_eV": 1.62, "resistivity_times_mean_free_path_along_best_axis_1e-16_ohm_m2": 44.1, "resistivity_times_mean_free_path_along_worst_axis_1e-16_ohm_m2": 47.4}, "structure": {"cell": {"a": 6.32, "b": 14.214, "c": 6.273}, "sites": [["Sc", "4c", 0, 0.0803, 0.25], ["Sc", "4c", 0, 0.4054, 0.25], ["Sc", "8d", 0.25, 0.25, 0], ["Au", "4c", 0, 0.8848, 0.25], ["C", "4c", 0, 0.2478, 0.25], ["Sb", "4c", 0, 0.6087, 0.25]], "relaxed_in": "r²SCAN", "starting_structure": "a calculated one from the Alexandria database"}, "ground_state": {"method": "r²SCAN", "program": "dft", "energy_above_hull_meV_per_atom": 35, "magnetic_order": "none"}, "notes_on_the_results": {"notes": ["The plasma frequency is 1.62 eV along a, 1.50 along b and 1.50 along c, with a root mean square of 1.54. On their own k-mesh, these sums have 0.46 states per eV and atom at the Fermi level.", "The resistivity times λ is 44.1 × 10⁻¹⁶ Ω m² along b, 46.8 along c and 47.4 along a, with a harmonic mean of 46.0."]}, "run_times": {"this_property": ["r²SCAN single point with band energies, 5 runs (14 atoms, 160 k-points): from 14 s (bands at 58 k-points) to 43 s (bands at 320 k-points) on 16 vCPUs (AMD EPYC), summing to 2.3 min.", "BoltzTraP2, band interpolation and Boltzmann transport, 3 runs (14 atoms, 7 bands): from 3 s (150 irreducible k-points) to 5 s (347 irreducible k-points) on 4 vCPUs (AMD EPYC), summing to 12 s.", "Together these used 38 vCPU-minutes."]}}